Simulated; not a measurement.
{"formula": "MgNiPt2O6", "space_group": "Cmmm", "property": "large polarons", "method": {"name": "r²SCAN+U (U = 2.4 eV on Ni), by Fröhlich's model and Feynman's solution of it, from the band masses, the Born charges and the vibrations at Γ", "program": "dft", "known_error": "In our tests on six simple semiconductors and halides, the electrons' coupling lay within 20% of the value that follows from measurements in five (listed by Devreese, arXiv:cond-mat/0004497) and was half of it in CuCl (whose measured phonon we took from memory), and holes, edges of d or f bands and compounds of Pb, Bi or Po weren't tested."}, "notes": ["Spin–orbit coupling is left out. Where an edge is made of the levels of Pt, other than s levels, it can change that carrier's mass severalfold, and the other values change with the mass.", "Masses are in electron masses, at the polar phonons' energy from each band edge, and α is the Fröhlich coupling. The model leaves out short-range forces, which can trap a carrier whatever its α.", "Here k is in the reciprocal vectors of the cell that is given.", "The remaining notes are on the crystal's structure and ground state.", "In a compound of low-spin Fe, Co or Ni without moments, the gap in r²SCAN+U can be too wide as well as too narrow."], "values": {"electron_frohlich_coupling": null, "electron_polaron_binding_meV": null, "electron_polaron_mass_m_e": null, "hole_frohlich_coupling": null, "hole_polaron_binding_meV": null, "hole_polaron_mass_m_e": null, "mean_longitudinal_polar_phonon_meV": 47}, "structure": {"cell": {"a": 6.905, "b": 9.739, "c": 3.148}, "sites": [["Mg", "2a", 0, 0, 0], ["Ni", "2b", 0.5, 0, 0], ["Pt", "4f", 0.25, 0.25, 0.5], ["O", "4j", 0, 0.1436, 0.5], ["O", "8p", 0.1988, 0.3744, 0]], "relaxed_in": "r²SCAN+U (U = 2.4 eV on Ni)", "starting_structure": "a calculated one, made by putting other elements into a structure from the Materials Project or the Crystallography Open Database and relaxing it with the learned potential PET-OMat"}, "ground_state": {"method": "r²SCAN+U", "program": "dft", "energy_above_hull_meV_per_atom": 16, "magnetic_order": "none"}, "notes_on_the_results": {"notes": ["ε∞ is 7.69 and ε₀ is 11.3, and 1/ε∞ − 1/ε₀, as a mean over directions, is 0.0414. The longitudinal polar modes that screen most lie between 18 and 90 meV. One mean stands for them only roughly.", "Electrons, at a point near k = (0, 1, 0.33): the conductivity mass is 0.75, and α uses ⟨√m⟩² = 0.86. Summed over the polar modes, α is 0.71, and with a mean phonon of 46 meV the length √(ħ/2mω) is 9.8 Å. The polaron is bound by 32.9 meV, and its mass is 0.87. With the band's anisotropy, the coupling is taken to add to the polaron's mass as α = 0.81 would in a round band. By direction and band, the masses run from about 0.48 to 2.4 or more, so one mass stands for them only roughly. None of these numbers for the electrons counts as a value, since in r²SCAN+U another valley at a point near k = (0, 0.65, 0.5), or a flat stretch of the band, lies within 0.05 eV of their edge, and the model leaves that out.", "Holes, at the zone-boundary point k = (0, 1, 0.5): the conductivity mass is 2.5, and α uses ⟨√m⟩² = 5.5. Summed over the polar modes, α is 1.85, and with a mean phonon of 45 meV the length √(ħ/2mω) is 3.9 Å. The polaron is bound by 85.8 meV, and its mass is 4.9. With the band's anisotropy, the coupling is taken to add to the polaron's mass as α = 3.23 would in a round band. By direction and band, the masses run from about 0.88 to 59 or more, so one mass stands for them only roughly. So heavy a carrier, with so short a length, may really be a small polaron, which this model doesn't describe. None of these numbers for the holes counts as a value, since in r²SCAN+U another valley at a point near k = (0.49, 0.5, 0.5), or a flat stretch of the band, lies within 0.05 eV of their edge, and the model leaves that out."]}, "run_times": {"this_property": ["r²SCAN+U DFPT Γ-point phonons, permittivity and Born charges with their ground state (10 atoms, 144 k-points, further k-points of its own for the field's response): 48 s on 16 vCPUs (AMD EPYC).", "r²SCAN+U single point with band energies, 7 runs (10 atoms, 384 k-points): from 9 s (bands at 9 k-points) to 15 s (bands at 56 k-points) on 4 vCPUs (AMD EPYC), summing to 83 s.", "Together these used 18 vCPU-minutes."]}}